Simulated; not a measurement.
{"formula": "C9H21O4P", "space_group": "P6_3", "property": "orbital make-up of the electronic states", "method": {"name": "r²SCAN+rVV10, with Löwdin's projections of the states", "program": "our DFT code", "known_error": "In our tests on 61 crystals, our DFT code and VASP agreed within 0.05 eV on a centre and 1 point on a share nine times in ten, but another choice of orbitals often changes a share by 10 to 60% of itself, and typically moves a centre by 0.1 eV, or by 0.3 for an early metal's d and 0.7 for a metal's p."}, "notes": ["Our DFT code projects the states on free atoms' orbitals, made orthogonal by Löwdin's method, and our own script averages over energy, so counts and shares are approximate.", "A shell's centre is the mean energy of the middle 80% of its filled states, over all its element's atoms, and its marks are the means around their 10% and 90% points. Its count includes its share of the bonds, so a formally empty shell has one too.", "Energies are from the valence-band top, and states are counted down to −12 eV. A shell may have gaps between its marks, so its centre is a mean and needn't be a level. Weight in a distant band can pull a mark far out, and the centre too.", "The shares of the highest filled and the lowest empty state are means over any states that are degenerate with them. Those within 0.3 eV can differ, since a flatter band nearby can outweigh that state.", "The remaining notes are on the crystal's structure and ground state.", "In a crystal of molecules, the gap in r²SCAN+rVV10 was typically 35 to 45% narrower than by G₀W₀ in our tests."], "caution": "Some of these results are doubtful; see the notes after them.", "structure": {"cell": {"a": 9.623, "c": 6.914}, "sites": [["C", "6c", 0.0347, 0.3938, 0], ["C", "6c", 0.0616, 0.7803, 0.5647], ["C", "6c", 0.212, 0.4679, 0.0525], ["H", "6c", 0.0153, 0.5388, 0.5695], ["H", "6c", 0.0247, 0.8539, 0.483], ["H", "6c", 0.0196, 0.3992, 0.8439], ["H", "6c", 0.038, 0.7895, 0.7185], ["H", "6c", 0.1326, 0.7381, -0.0009], ["H", "6c", 0.2263, 0.4741, 0.2102], ["H", "6c", 0.2192, 0.4823, 0.6025], ["P", "2b", "1/3", "2/3", 0.9566], ["O", "2b", "1/3", "2/3", 0.7355], ["O", "6c", 0.1546, 0.3828, 0.53]], "relaxed_in": "r²SCAN+rVV10", "starting_structure": "a measured one from the Crystallography Open Database"}, "values": {"filled_shells": {"C 2p": {"electrons_per_atom": 3.1, "centre_eV": -4.3, "lower_mark_eV": -7.8, "upper_mark_eV": -1.5}, "H 1s": {"electrons_per_atom": 0.7, "centre_eV": -4.78, "lower_mark_eV": -10.0, "upper_mark_eV": -1.6}, "P 3p": {"electrons_per_atom": 1.9, "centre_eV": -4.97, "lower_mark_eV": -10.7, "upper_mark_eV": -2.0}, "O 2p": {"electrons_per_atom": 4.9, "centre_eV": -2.91, "lower_mark_eV": -7.3, "upper_mark_eV": -0.2}}, "shares_within_0.3_eV_of_the_valence_band_top_percent": {"O 2p": 66, "C 2p": 21, "H 1s": 9, "P 3p": 1, "the rest": 3}, "shares_within_0.3_eV_of_the_conduction_band_bottom_percent": {"H 1s": 41, "C 2p": 14, "P 3p": 2, "O 2p": 1, "the rest": 42}, "shares_of_the_highest_filled_state_percent": {"O 2p": 64, "C 2p": 21, "H 1s": 12, "P 3p": 1, "the rest": 2}, "shares_of_the_lowest_empty_state_percent": {"H 1s": 43, "C 2p": 15, "O 2p": 1, "the rest": 41}}, "ground_state": {"method": "r²SCAN+rVV10", "program": "our DFT code", "energy_above_hull_meV_per_atom": 126, "magnetic_order": "none"}, "notes_on_the_results": {"notes": ["What a shell has below the lowest energy that is counted, as in the 2s bands of N, O and F, is left out, so its count can be short. That limit may run through a band here, so the marks and centres of P 3p may depend on it.", "The rest of the states lies in shells that aren't named, such as most elements' outer s, or in no orbital, as between the atoms. At the conduction-band bottom it is so large that the named shells are a poor description.", "The remaining notes are on the crystal's structure and ground state.", "Its volume ends 6% smaller than in the measured structure from which it began. The calculation leaves out thermal and zero-point expansion."]}, "run_times": {"this_property": ["Our DFT code, r²SCAN+rVV10 single point with density of states (70 atoms, 36 k-points, 392-point k-mesh for the density of states): 58 s on 16 vCPUs (AMD EPYC)."]}}